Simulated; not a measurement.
{"formula": "Ba3SrZn2W2O12", "space_group": "R3m", "property": "point defect", "of": {"defect": "La on Sr's site"}, "method": {"name": "r²SCAN supercell at one k-point, searched from several starting structures in PBEsol, corrected for its size, and set against HSE06's band edges", "program": "VASP 6.6.1, with our DFT code for the band edges and the permittivity, and pydefect 0.10.1 for the correction"}, "notes": ["Charges from +1 to −1 were calculated, in a supercell of 60 atoms whose images lie 9.9 Å apart. There, at one mean-value k-point, away from Γ, VASP relaxed eleven defect structures with PBEsol, and then, with r²SCAN, the best at each charge that the defect held. A relaxation stops, often at its first step in the second functional, once it is predicted to gain under 4 meV more in the first or 8 meV in the second, and that gain is counted. One that runs out of steps may have up to 50 meV left. The size correction (after Kumagai and Oba) uses a static permittivity of 34 to 36 by axis.", "Only the nearest neighbours are listed, so longer bonds may be left out. In such a compound of W, HSE06's gap may be too wide as well as too narrow, and the levels' depths err with it. The edges' error also passes into the formation energies of charged states, and of those with a shallow or localised carrier.", "The remaining notes are on the crystal's structure and ground state.", "In a wide-gap oxide of Ti, V, Nb, Ta, Mo or W, the gap in r²SCAN is typically 0 to 15% below the measured edge of absorption, by our tests."], "caution": "Some of these results are doubtful; see the notes after them.", "values": {"host_band_gap_eV": 4.48, "stable_charges": [1, 0], "further_charges_may_be_stable": true, "transition_levels": [{"charges": "+1/0", "above_valence_band_eV": 3.8, "below_conduction_band_eV": 0.69, "kind": "electron localised at the defect"}], "formation_energy_with_fermi_level_at_valence_band_top_eV": {"+1": -2.96, "0": 0.84}, "formation_energy_with_fermi_level_in_mid_gap_eV": -0.71, "growth_for_these_energies": {"favours_the_defect": "most", "chemical_potentials_from_elements_at_0_K_eV": {"La": -4.47, "Sr": -3.2}, "in_equilibrium_with": ["the phases into which the crystal would decompose, in its place", "elemental Zn", "solid Ba₂ZnWO₆ from the Materials Project", "solid Sr₂ZnWO₆ from the Materials Project", "solid ZnO from the Materials Project", "solid SrWO₄ from the Materials Project", "solid BaLa₂WO₇ from the Materials Project"]}, "unpaired_electrons": {"+1": 0, "0": 1}, "capture_of_a_carrier": {"charge_before": 0, "captures": "hole", "zero_phonon_line_eV": 3.8, "relaxation_energy_eV": 0.92, "mean_phonon_energy_meV": 74, "huang_rhys_factor": 12.5, "classical_barrier_to_nonradiative_capture_eV": 2.26, "emission_peak_if_radiative_eV": 2.88, "emission_width_at_300_K_eV": 0.65}}, "structure": {"cell": {"a": 5.716, "c": 27.984}, "sites": [["Ba", "3a", 0, 0, 0], ["Ba", "3a", 0, 0, 0.2499], ["Ba", "3a", 0, 0, 0.4997], ["Sr", "3a", 0, 0, 0.7498], ["Zn", "3a", 0, 0, 0.1246], ["Zn", "3a", 0, 0, 0.6251], ["W", "3a", 0, 0, 0.3756], ["W", "3a", 0, 0, 0.8739], ["O", "9b", 0.1576, 0.8424, 0.8339], ["O", "9b", 0.1599, 0.8401, 0.3362], ["O", "9b", 0.1745, 0.8255, 0.0816], ["O", "9b", 0.1748, 0.8252, 0.5806]], "relaxed_in": "r²SCAN", "starting_structure": "a calculated one from the Materials Project"}, "ground_state": {"method": "r²SCAN", "program": "our DFT code", "energy_above_hull_meV_per_atom": 6, "magnetic_order": "none"}, "notes_on_the_results": {"notes": ["Aligned by the mean electrostatic potential, HSE06's valence-band top lies 0.83 eV below r²SCAN's, and its conduction-band bottom 0.35 eV above r²SCAN's, whose gap is 3.31 eV with the supercell's settings. These values leave out spin–orbit coupling, which narrows the ground state's gap by 0.09 eV. Unless it is said below, a deep level stays put while those edges move, so its depth changes by that edge's shift.", "At the level (+1/0) the electron is localised on a single W (one with 6 O neighbours). Its energy is taken from the orbital that it fills, in the distorted cell with that orbital empty, since r²SCAN would spread it out, and moves with the conduction-band bottom from r²SCAN to HSE06. It isn't known whether the defect can turn negative, since no starting structure put a second electron into the first one's distortion.", "At a charge of +1, it has 12 O at 2.68 to 2.82 Å, where Sr had 12 O at 2.83 to 2.86 Å. At a charge of 0 the defect has the localised electron. 69% of its orbital is on one W, with 14% in all on two O nearby. The W's 6 bonds to O, of 1.91 to 1.94 Å, change by between −0.01 and +0.09 Å. Farther out, one La at 3.49 Å moves most, by 0.22 Å.", "These energies put the crystal 6 meV per atom above its competing phases of other formulas, which is within the functional's error, so it is taken as level with them, which narrows the chemical potentials' range or fixes them.", "At a charge of 0 the defect can capture a hole from the valence-band top, which frees 3.80 eV. The atoms then move, by 3.1 amu^½ Å in mass-weighted distance, and give 0.92 eV to phonons, so the emission peaks at 2.88 eV. Of that relaxation, 0.38 eV is the correction for the cell's size, mostly for the ions' polarisation beyond it. The motion and its forces are only those within the cell. By the forces that set off that motion, the phonons' mean energy is 74 meV, and so the Huang–Rhys factor is 12. That makes the band 0.61 eV wide at half its height in the cold, and 0.65 eV at 300 K. The two states' parabolas cross 2.3 eV up, which is the classical barrier to capture without light. Any error in HSE06's gap passes into these energies. Stiff modes rule the phonons' mean energy, so the Huang–Rhys factor is a lower bound. The hole is taken from its band's edge, though by this method it first traps itself in this crystal, by 0.55 eV, which would lower the zero-phonon line by as much. In our tests in GaN, this method's emission peaks were 0.15 to 0.9 eV too low.", "Where La has a partly filled d or f shell, its levels are less sure, since r²SCAN misplaces such a shell. At a charge of −1 the extra electrons spread widely from each of the search's usual starting structures that settled in PBEsol, whose conduction band lies too low. A DX centre isn't ruled out.", "By this method an electron also traps itself in the perfect crystal, by 0.46 eV, so no more than the rest of its depth binds it to the defect.", "O₂ is taken as no richer than at 1000 K and 1 bar, and all else is at 0 K. With the Fermi level less than 2.96 eV above the valence-band top its energy is below zero, so it would form until it had pushed the Fermi level back."], "on_the_method": {"known_error": "Twenty donors' levels were 0.15 eV from measured ones on average, but the seven deeper than 0.1 eV were 0.4 off and the worst 1.4; formation energies were 0.5 eV off for Schottky and Frenkel pairs, nearly all in halides, and a like calculation of neutral oxygen vacancies was 0.8 eV off."}}, "run_times": {"this_property": ["Our DFT code, r²SCAN single point (20 atoms, 32 k-points): 15 s on 4 vCPUs (Intel Xeon).", "Our DFT code, HSE06 single point with band energies (20 atoms, 25 k-points, bands at 3 k-points): 63 s on 16 vCPUs (AMD EPYC).", "Our DFT code, r²SCAN single point with band energies (20 atoms, 108 k-points, bands at 4 k-points): 24 s on 4 vCPUs (Intel Xeon).", "Our DFT code, r²SCAN DFPT Γ-point phonons, permittivity and Born charges with their ground state (20 atoms, 32 k-points, further k-points of its own for the field's response): 41 s on 16 vCPUs (AMD EPYC).", "pydefect, finite-size charge corrections, 14 runs: 2 to 5 s each on 4 vCPUs, summing to 38 s.", "Its runs, timed or not, include those on the perfect crystal, and any on an element, but not those behind its hull of competing phases."]}}